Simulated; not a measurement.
{"formula": "PdCu3Ga3", "space_group": "P6_3/m", "property": "relaxed structure and formation energy", "method": {"name": "r²SCAN", "program": "dft", "known_error": "On alloys and other crystals with few anions or none in our tests, it missed measured formation enthalpies by 0.05 eV per atom and volumes by 1.5% on average. Its competing phases and elements may have used any of our builds. Put on one zero, their energies agreed within 0.13 meV per atom in nine of ten, but about one magnetic run in fifty ended in another state."}, "notes": ["A learned potential took the relaxation's first steps, and DFT finished it. No distortion of lower symmetry was looked for, except any that an order of spins or orbitals brings, so the crystal may be unstable against one.", "The hull is built from a list of measured and predicted phases of these elements, in the same method. Most of those were relaxed by a learned potential and then loosely by DFT, which in a few left the potential's cell as it was.", "In our tests the cohesive energies of 22 transition metals missed by 0.4 eV per atom on average, and a compound carries its elements' errors in proportion.", "The states at the Fermi level are averaged over about 0.1 eV.", "The formation energy is relative to fcc Pd (ferromagnetic in r²SCAN, unlike the real metal; the moments lower that metal by about 10 meV per Pd atom), fcc Cu and α-Ga.", "Our list of phases has no other structure of this formula, so none was compared."], "values": {"formation_energy_eV_per_atom": -0.212, "energy_above_hull_meV_per_atom": 61, "cohesive_energy_eV_per_atom": 3.68, "band_gap_eV": 0.0, "states_at_fermi_level_per_eV_per_atom": 0.23, "unenhanced_sommerfeld_coefficient_mJ_per_K2_per_mol_of_atoms": 0.55, "density_g_per_cm3": 8.92, "volume_Å3_per_atom": 13.47, "magnetic_order": "none", "dimensions_of_bonding": 3, "is_polar": false, "nearest_neighbours_Å": {"Cu–Ga": 2.54, "Pd–Ga": 2.7}, "neighbours": {"Pd": "9 Ga (6 at 2.70 and 3 at 2.71 Å) and 3 Cu at 2.81 Å [anticuboctahedron]", "Cu": "5 Ga (4 at 2.54 to 2.58 and 1 at 2.97 Å), 6 Cu (4 at 2.56 and 2 at 2.58 Å) and 1 Pd at 2.81 Å [anticuboctahedron]", "Ga": "5 Cu (4 at 2.54 to 2.58 and 1 at 2.97 Å), 3 Pd (2 at 2.70 and 1 at 2.71 Å) and 4 Ga (2 at 2.73 and 2 at 2.96 Å) [anticuboctahedron]"}, "lowest_mixture_of_other_formulas": [{"formula": "Cu10Ga7", "space_group": "C2/m", "share_of_atoms": 0.633, "formation_energy_eV_per_atom": -0.121, "structure_is_by_analogy": true}, {"formula": "PdGa", "space_group": "P2_13", "share_of_atoms": 0.286, "formation_energy_eV_per_atom": -0.656, "structure_is_from": "the Materials Project"}, {"formula": "Cu9Ga4", "space_group": "P-43m", "share_of_atoms": 0.081, "formation_energy_eV_per_atom": -0.118, "structure_is_from": "the Materials Project"}], "energy_above_that_mixture_meV_per_atom": 61}, "structure": {"cell": {"a": 7.229, "c": 4.166}, "sites": [["Pd", "2c", "1/3", "2/3", 0.25], ["Cu", "6h", 0.0456, 0.2251, 0.25], ["Ga", "6h", 0.4444, 0.3597, 0.25]], "relaxed_in": "r²SCAN", "before_relaxation": {"source": "a calculated one from the Alexandria database", "space_group": "P6_3/m", "cell": {"a": 7.305, "c": 4.25}, "sites": [["Pd", "2c", "1/3", "2/3", 0.25], ["Cu", "6h", 0.0461, 0.2257, 0.25], ["Ga", "6h", 0.4446, 0.3595, 0.25]]}}, "notes_on_the_results": {"notes": ["No lower state came from starting with parallel or opposed spins."]}, "run_times": {"relaxation_and_ground_state": ["The learned potential PET-MAD, first guess at the structure, which DFT may not use (14 atoms): 12 s on 4 vCPUs (AMD EPYC).", "r²SCAN single point, 9 runs (14 atoms): from 17 s (225 k-points, light settings) to 40 s (225 k-points, spin-polarised, light settings) on 4 vCPUs (Intel Xeon), summing to 3.9 min.", "r²SCAN single point, 4 runs: from 10 s (14 atoms, 588 k-points) to 2.3 min (28 atoms, 180 k-points, spin-polarised, light settings) on 16 vCPUs, summing to 4.2 min.", "r²SCAN relaxation, 2 runs (14 atoms): 10 s (225 k-points, 6 steps) and 23 s (588 k-points, 5 steps) on 16 vCPUs (Intel Xeon).", "r²SCAN single point with band energies (14 atoms, 360 k-points, bands at 151 k-points): 28 s on 16 vCPUs (Intel Xeon).", "Together these used 99 vCPU-minutes."]}}